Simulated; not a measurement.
{"formula": "BaGaF5", "space_group": "C2/c", "property": "effective masses", "method": {"name": "r²SCAN without spin–orbit coupling or phonons, as the bare bands' conductivity masses, averaged over each edge's carriers at 300 K", "program": "The DFT code and BoltzTraP2 26.3.1", "known_error": "We have no test on bands as narrow as its holes', whose masses depend strongly on the functional, and whose real carriers often hop as small polarons, while in our tests the electrons' masses of 12 semiconductors were 8% off HSE06's."}, "notes": ["A carrier's mass is the harmonic mean over directions.", "The distance to the next band is the least at one k-point, among the states within 0.1 eV of the edge.", "Coordinates of k are in the reciprocal axes of the conventional cell.", "The remaining notes are on the crystal's structure and ground state.", "The gap of a halide in r²SCAN is typically 25 to 35% too narrow, by our tests."], "caution": "The crystal's structure or ground state is in some doubt; see the notes after the results.", "values": {"electron_mass_mₑ": 0.59, "electron_masses_by_direction_mₑ": {"at 6° from c": 0.54, "at 6° from the normal to the bc plane": 0.6, "along b": 0.63}, "electron_density_of_states_mass_mₑ": 0.58, "effective_density_of_conduction_states_at_300_K_per_cm3": 1.1e+19, "conduction_bottom_at": "Γ", "distance_to_the_next_conduction_band_eV": 1.96, "hole_mass_mₑ": 7.4, "hole_masses_by_direction_mₑ": {"at 17° from c": 5.3, "at 17° from the normal to the bc plane": 5.9, "along b": 20}, "hole_density_of_states_mass_mₑ": 7.5, "effective_density_of_valence_states_at_300_K_per_cm3": 5.1e+20, "valence_top_at": "zone-boundary point k = (1, 0, 0)", "distance_to_the_next_valence_band_eV": 0.03}, "structure": {"cell": {"a": 9.382, "b": 6.707, "c": 8.035, "beta": 114}, "sites": [["Ba", "4e", 0, 0.4619, 0.25], ["Ga", "4a", 0, 0, 0], ["F", "4e", 0, 0.0459, 0.25], ["F", "8f", 0.0644, 0.2678, 0.0043], ["F", "8f", 0.2019, 0.087, 0.605]], "relaxed_in": "r²SCAN", "starting_structure": "a calculated one from the Alexandria database"}, "ground_state": {"method": "r²SCAN", "program": "dft", "energy_above_hull_meV_per_atom": 82, "magnetic_order": "none"}, "notes_on_the_results": {"notes": ["The remaining notes are on the crystal's structure and ground state.", "Started from a learned potential's guess instead, DFT relaxes the crystal into another form, with space group C2/c and 14.34 Å³ per atom, which is 4 meV per atom lower.", "The crystal lies 82 meV per atom above another structure of this formula, a measured one (COD 1529817) in space group P2_12_12_1."]}, "run_times": {"this_property": ["r²SCAN single point with band energies, 5 runs (14 atoms, 48 k-points): from 10 s (bands at 294 k-points) to 28 s (bands at 320 k-points) on 16 vCPUs, summing to 81 s.", "BoltzTraP2, band interpolation and Boltzmann transport (14 atoms, 8 bands, 498 irreducible k-points): 8 s on 4 vCPUs (AMD EPYC).", "Together these used 22 vCPU-minutes."]}}